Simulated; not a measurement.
{"formula": "Bi2Se2S", "space_group": "Pnma", "property": "point defect", "of": {"defect": "Pb on Bi's site", "site": ["Bi", "4c", 0.0131, 0.25, 0.1656]}, "method": {"name": "HSE06 supercell at one k-point, with the atoms held where r²SCAN+rVV10 left them after a search in PBEsol, and corrected for its size", "program": "VASP 6.6.1, with our DFT code for the band gap and the permittivities, and pydefect 0.10.1 for the correction"}, "notes": ["Charges from +3 to −1 were calculated, in a supercell of 60 atoms whose images lie 11.4 Å apart. There, at one mean-value k-point, away from Γ, VASP relaxed 17 defect structures with PBEsol, and then, with r²SCAN+rVV10, the best at each charge that the defect held. A relaxation stops, often at its first step in the second functional, once it is predicted to gain under 4 meV more in the first or 8 meV in the second, and that gain is counted. One that runs out of steps may have up to 50 meV left. The size correction (after Kumagai and Oba) uses a static permittivity of 21 to 110 by axis. Of two sites it is on the one that is lowest at a charge of −1, by 0.08 eV in PBEsol. Its other charges were started only there, and on another site its levels may differ.", "This Pb has no valence electron left to give once the defect's charge is +1, so at +3 the further holes are on the host's atoms. Only the nearest neighbours are listed, so longer bonds may be left out.", "The remaining notes are on the crystal's structure and ground state.", "Without spin–orbit coupling, the gap in r²SCAN+rVV10 of a compound of Pb, Bi or Po can be far wider than the real one, as it is in PbTe and Bi₂Te₃.", "With spin–orbit coupling a gap in r²SCAN+rVV10 is usually too narrow, so it needn't be nearer the real one than the gap without."], "caution": "The crystal's structure or ground state is in some doubt; see the notes after the results.", "values": {"host_band_gap_eV": 1.54, "stable_charges": [3, 1, -1], "transition_levels": [{"charges": "+3/+1", "above_valence_band_eV": 0.25, "below_conduction_band_eV": 1.28}, {"charges": "+1/-1", "above_valence_band_eV": 0.42, "below_conduction_band_eV": 1.12}]}, "structure": {"cell": {"a": 11.651, "b": 4.084, "c": 11.366}, "sites": [["Bi", "4c", 0.0131, 0.25, 0.1656], ["Bi", "4c", 0.3387, 0.25, 0.9627], ["Se", "4c", 0.0526, 0.25, 0.6337], ["Se", "4c", 0.2217, 0.25, 0.2994], ["S", "4c", 0.3815, 0.25, 0.5546]], "relaxed_in": "r²SCAN+rVV10", "starting_structure": "a calculated one from the Materials Project"}, "ground_state": {"method": "r²SCAN+rVV10", "program": "our DFT code", "energy_above_hull_meV_per_atom": 9, "magnetic_order": "none"}, "notes_on_the_results": {"notes": ["VASP then ran HSE06 on five of the defect's structures and on the perfect cell, with the atoms held. Those are the states that were stable in r²SCAN or might become so, and the hybrid hasn't tested any other charge. The valence-band top is the perfect cell's highest level, moved by r²SCAN's step from its k-point to the true top, and the gap of 1.5 eV is HSE06's by our DFT code. These values leave out spin–orbit coupling, which narrows the ground state's gap by 0.47 eV.", "As the Fermi level rises through the gap, the defect's charge goes from +3 to +1, then −1. (+3/+1) lies 0.25 eV above the valence-band top and 1.28 eV below the conduction-band bottom. It takes more than one electron at once (negative U), and there the charge +2 lies 0.12 eV higher. (+1/−1) lies 0.42 eV above the valence-band top and 1.12 eV below the conduction-band bottom. It takes more than one electron at once (negative U), and there the charge 0 lies 0.28 eV higher.", "Counting from the valence-band top, the study from r²SCAN+rVV10's energies, in the same gap, has (+1/−1) at 0.29 eV.", "At a charge of −1, it has 3 S at 2.87 to 2.95 Å and 4 Se at 3.01 to 3.37 Å, where Bi had 3 S at 2.70 to 2.93 Å and 4 Se at 2.87 to 3.42 Å. At a charge of +1, it has 3 S at 2.81 to 2.98 Å and 4 Se at 2.88 to 3.27 Å, where Bi had 3 S at 2.70 to 2.93 Å and 4 Se at 2.87 to 3.42 Å, and lies 0.5 Å off the site, and 2 S atoms have moved 0.7 to 0.8 Å off their sites, and two S have formed a bond of 2.10 Å. At a charge of +3, it has 2 S at 2.58 to 2.81 Å and 4 Se at 2.71 to 3.23 Å, where Bi had 3 S at 2.70 to 2.93 Å and 4 Se at 2.87 to 3.42 Å (of which 1 S is now 3.54 Å away), and lies 0.7 Å off the site, and one S atom has moved 1.5 Å off its site, and two S have formed a bond of 2.05 Å.", "Spin–orbit coupling is left out, and could move a level in the 6p shell of Pb by half an eV or more, though hardly one in its 6s shell. That near the valence-band top, and at so high a charge, (+3/+1) may not lie in the gap at all, given the error of the correction for the cell's size.", "The remaining notes are on the crystal's structure and ground state.", "The crystal lies 9 meV per atom above another structure of this formula, one built by analogy with a form of Bi₂Te₂S, in space group R-3m.", "The ground state's band edges weren't searched for again with spin–orbit coupling, so its gap with that may be too wide."], "on_the_method": {"known_error": "Only two deep acceptors' levels were checked, which were 0.06 and 0.13 eV deeper than measured."}}, "run_times": {"this_property": ["Our DFT code, r²SCAN single point, 2 runs (20 atoms): 18 s (20 k-points) and 24 s (84 k-points) on 4 vCPUs.", "Our DFT code, r²SCAN single point with band energies, 3 runs (20 atoms, 20 k-points): from 26 s (bands at 24 k-points) to 33 s (bands at 18 k-points) on 4 vCPUs (Intel Xeon), summing to 91 s.", "Our DFT code, HSE06 single point with band energies (20 atoms, 32 k-points, bands at 4 k-points): 3.4 min on 32 vCPUs (AMD EPYC).", "Our DFT code, r²SCAN single point with band energies (20 atoms, 63 k-points, bands at 4 k-points): 36 s on 4 vCPUs (AMD EPYC).", "Our DFT code, r²SCAN DFPT Γ-point phonons, permittivity and Born charges with their ground state (20 atoms, 40 k-points, further k-points of its own for the field's response): 3.8 min on 16 vCPUs (AMD EPYC).", "pydefect, finite-size charge corrections, 22 runs: 2 to 4 s each on 4 vCPUs, summing to 77 s.", "Its runs, timed or not, include those on the perfect crystal, and the semilocal search for the defect's structures."]}}